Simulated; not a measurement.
{"formula": "CrN", "space_group": "Pmmn", "property": "the optical frequencies, with the atoms that move in each", "method": {"name": "lattice dynamics at Γ, starting from the crystal as relaxed in vdW-DF3-opt2", "program": "VASP 6.6.1", "run_in": "vdW-DF3-opt2", "as_run": ["VASP calculated the vibrations at Γ from displacements in vdW-DF3-opt2, for the relaxed crystal, in its magnetic order."], "in_general": "The harmonic frequencies at the zone centre of the primitive cell are calculated in the ground state's own method and magnetic order, for a metal or an insulator. They leave out the longitudinal shift, anharmonicity and the rest of the zone, so they can't show that a crystal is stable. Against 15 or more crystals' measurements, r²SCAN's and HSE06's highest frequency was typically 2 or 3% off, more if soft. Our DFT code gives the force constants, or VASP the forces on displaced atoms, from which our own scripts take them. The scripts impose the crystal's symmetry and the acoustic sum rule, and find the modes."}, "notes": ["VASP calculated the vibrations at Γ from displacements in vdW-DF3-opt2, for the relaxed crystal, in its magnetic order."], "values": {"lowest_optical_vibration_at_Γ_in_cm⁻¹": 216, "highest_vibration_at_Γ_without_the_longitudinal_shift_in_cm⁻¹": 547}, "structure": {"origin_choice": 2, "cell": {"a": 2.979, "b": 4.052, "c": 2.834}, "sites": [["Cr", "2a", 0.25, 0.25, 0.2022], ["N", "2b", 0.25, 0.75, 0.2877]], "relaxed_in": "vdW-DF3-opt2", "starting_structure": "a measured one from the Crystallography Open Database"}, "notes_on_the_results": {"notes": ["Optical vibrations at Γ in cm⁻¹, each with the element that has the largest share of its kinetic energy: 216 (93% Cr), 219 (99% Cr), 223 (79% N), 240 (96% Cr), 371 (79% N), 382 (99% N), 453 (79% N), 480 (93% N), 547 (96% N).", "Each element's frequency in cm⁻¹, if one of its atoms moved in every primitive cell, all in step, with the other atoms held, as a root mean square over sites and directions: Cr 208 and N 400. That leaves out the forces between an atom and its own copies, the nearest 2.8 Å away, so an atom that moved alone could be far faster. The root mean square of all the frequencies at Γ, with the three acoustic ones as zero, is 319 cm⁻¹."]}, "run_times": {"this_calculation": ["VASP, vdW-DF3-opt2 forces in one displaced cell for Γ phonons, 6 runs (8 atoms, 1,274 k-points, spin-polarised): 3.9 to 23 min each on 16 vCPUs, summing to 67 min."]}}